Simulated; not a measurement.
{"series": "The Ca–Pd system: Hall coefficients", "what_changes": "the structure, and the share of Pd where the formulas differ", "about": "These values are gathered from the members' own records, and the series may have further members that aren't given here. A pair of members is compared in the methods that have both. The methods disagree on it if two put it in opposite orders, each by more than any stated margin, and it's otherwise too close to tell if one is within that margin. Signs are counted likewise. A percentage is null where the mean size is within the margin. Agreement between methods doesn't show that they're right.", "quantities": [{"quantity": "the mean weak-field Hall coefficient at 295 K, for equal mean free paths, in 1e-10 m³/C", "methods_and_checks": ["Plane-wave PAW DFT, on perfect crystals at zero pressure, some of which may really be disordered, or stable only at another pressure or temperature. The main method is r²SCAN. Every method takes the main one's 0 K lattice. The transport is semiclassical, and the scattering isn't calculated: all states are assumed to have equal paths. The mean is a third of the Hall tensor's trace, and is negative for electrons. Our Hall coefficients missed their lab check, which was fixed beforehand for equal paths. In 15 nonmagnetic compounds at room temperature, two of them silicides and none an aluminide, the main method's differed from the measured ones by a median 59%, with one sign wrong, and 5 of 14 elements' signs were wrong too. For equal times the compounds' differed by 57%, with no sign wrong. With the phonons' own scattering they differed by 39%, with no sign wrong, in the 14 that gave a value. Most of the measurements are of films or were read off figures, and three doubtful ones were left out. Other studies of three of our worst misses, which we looked for only afterwards, differ from those used by up to tenfold and lie nearer to ours, so these figures may overstate our errors up to twofold."], "members": [{"member": "Ca3Pd (Pnma)", "note": "In HSE06 the program warned of a possible lower state, with a gap or unpaired spins, though true metals can get that warning too. None was searched for. The mean Hall coefficient's sign depends on the scattering: r²SCAN's for equal paths is the opposite of that for equal times, and so may be wrong. In r²SCAN its bands' parts of the mean Hall coefficient for equal paths nearly cancel, so unequal scattering could change even its sign.", "r²SCAN": 2.81, "PBEsol": 4.31, "LAK": 0.483, "HSE06": 1.29, "r²SCAN with spin–orbit coupling": 2.69}, {"member": "Ca5Pd2 (C2/c)", "note": "In HSE06 the program warned of a possible lower state, with a gap or unpaired spins, though true metals can get that warning too. None was searched for. In r²SCAN its bands' parts of the mean Hall coefficient for equal paths nearly cancel, so unequal scattering could change even its sign.", "r²SCAN": -3.35, "PBEsol": -2.68, "LAK": -4.04, "HSE06": -3.76, "r²SCAN with spin–orbit coupling": -3.47}, {"member": "Ca3Pd2 (R-3)", "note": "In HSE06 the program warned of a possible lower state, with a gap or unpaired spins, though true metals can get that warning too. None was searched for. For a field along at least one axis, the Hall coefficient's sign depends on the scattering. In r²SCAN its bands' parts of the mean Hall coefficient for equal paths nearly cancel, so unequal scattering could change even its sign.", "r²SCAN": -0.4, "PBEsol": -1.52, "LAK": -0.318, "HSE06": -2.79, "r²SCAN with spin–orbit coupling": -0.407}, {"member": "CaPd (Pm-3m)", "note": "In r²SCAN its bands' parts of the mean Hall coefficient for equal paths nearly cancel, so unequal scattering could change even its sign.", "r²SCAN": -1.1, "PBEsol": -1.15, "LAK": -1.14, "HSE06": -1.31, "r²SCAN with spin–orbit coupling": -1.08}, {"member": "CaPd2 (Fd-3m)", "note": "In r²SCAN its bands' parts of the mean Hall coefficient for equal paths nearly cancel, so unequal scattering could change even its sign.", "r²SCAN": -1.03, "PBEsol": -0.354, "LAK": -3.01, "HSE06": -10.1, "r²SCAN with spin–orbit coupling": -1.24}, {"member": "CaPd5 (P6/mmm)", "note": "In HSE06 the program warned of a possible lower state, with a gap or unpaired spins, though true metals can get that warning too. None was searched for. The mean Hall coefficient's sign depends on the scattering: r²SCAN's for equal paths is the opposite of that for equal times, and so may be wrong. In r²SCAN its bands' parts of the mean Hall coefficient for equal paths nearly cancel, so unequal scattering could change even its sign.", "r²SCAN": 0.343, "PBEsol": 0.288, "LAK": 0.458, "HSE06": 0.5, "r²SCAN with spin–orbit coupling": 0.385}], "agreement": {"margin": 0.05, "all methods": {"on_each_member's_sign": {"agree": 6, "disagree": 0}, "on_each_pair's_order": {"agree": 10, "disagree": 4, "too_close_to_tell": 1}}, "PBEsol against r²SCAN": {"on_each_member's_sign": {"agree": 6, "disagree": 0}, "on_each_pair's_order": {"agree": 13, "disagree": 2}, "mean_difference": 0.27, "mean_absolute_difference_as_percent_of_the_mean_size": 45.1, "mean_absolute_difference_in_changes_between_members_as_percent_of_their_mean_size": 44.8}, "LAK against r²SCAN": {"on_each_member's_sign": {"agree": 6, "disagree": 0}, "on_each_pair's_order": {"agree": 13, "disagree": 1, "too_close_to_tell": 1}, "mean_difference": -0.807, "mean_absolute_difference_as_percent_of_the_mean_size": 57.9, "mean_absolute_difference_in_changes_between_members_as_percent_of_their_mean_size": 53.3}, "HSE06 against r²SCAN": {"on_each_member's_sign": {"agree": 6, "disagree": 0}, "on_each_pair's_order": {"agree": 12, "disagree": 3}, "mean_difference": -2.24, "mean_absolute_difference_as_percent_of_the_mean_size": 152.3, "mean_absolute_difference_in_changes_between_members_as_percent_of_their_mean_size": 150.4}, "r²SCAN with spin–orbit coupling against r²SCAN": {"on_each_member's_sign": {"agree": 6, "disagree": 0}, "on_each_pair's_order": {"agree": 14, "disagree": 1}, "mean_difference": -0.0658, "mean_absolute_difference_as_percent_of_the_mean_size": 5.7, "mean_absolute_difference_in_changes_between_members_as_percent_of_their_mean_size": 5.0}}}, {"quantity": "the mean weak-field Hall coefficient at 295 K, for equal relaxation times, in 1e-10 m³/C", "methods_and_checks": ["Plane-wave PAW DFT, on perfect crystals at zero pressure, some of which may really be disordered, or stable only at another pressure or temperature. The main method is r²SCAN. Every method takes the main one's 0 K lattice. The transport is semiclassical, and the scattering isn't calculated: all states are assumed to have equal times. The mean is a third of the Hall tensor's trace, and is negative for electrons. Our Hall coefficients missed their lab check, which was fixed beforehand for equal paths. In 15 nonmagnetic compounds at room temperature, two of them silicides and none an aluminide, the main method's differed from the measured ones by a median 59%, with one sign wrong, and 5 of 14 elements' signs were wrong too. For equal times the compounds' differed by 57%, with no sign wrong. With the phonons' own scattering they differed by 39%, with no sign wrong, in the 14 that gave a value. Most of the measurements are of films or were read off figures, and three doubtful ones were left out. Other studies of three of our worst misses, which we looked for only afterwards, differ from those used by up to tenfold and lie nearer to ours, so these figures may overstate our errors up to twofold."], "members": [{"member": "Ca3Pd (Pnma)", "note": "In HSE06 the program warned of a possible lower state, with a gap or unpaired spins, though true metals can get that warning too. None was searched for. The mean Hall coefficient's sign depends on the scattering: r²SCAN's for equal paths is the opposite of that for equal times, and so may be wrong. In r²SCAN its bands' parts of the mean Hall coefficient for equal paths nearly cancel, so unequal scattering could change even its sign.", "r²SCAN": -0.371, "PBEsol": 1.99, "LAK": -2.75, "HSE06": -1.23, "r²SCAN with spin–orbit coupling": -0.652}, {"member": "Ca5Pd2 (C2/c)", "note": "In HSE06 the program warned of a possible lower state, with a gap or unpaired spins, though true metals can get that warning too. None was searched for. In r²SCAN its bands' parts of the mean Hall coefficient for equal paths nearly cancel, so unequal scattering could change even its sign.", "r²SCAN": -3.67, "PBEsol": -2.9, "LAK": -4.53, "HSE06": -3.59, "r²SCAN with spin–orbit coupling": -3.79}, {"member": "Ca3Pd2 (R-3)", "note": "In HSE06 the program warned of a possible lower state, with a gap or unpaired spins, though true metals can get that warning too. None was searched for. For a field along at least one axis, the Hall coefficient's sign depends on the scattering. In r²SCAN its bands' parts of the mean Hall coefficient for equal paths nearly cancel, so unequal scattering could change even its sign.", "r²SCAN": -5.87, "PBEsol": -6.7, "LAK": -6.32, "HSE06": -7.92, "r²SCAN with spin–orbit coupling": -5.88}, {"member": "CaPd (Pm-3m)", "note": "In r²SCAN its bands' parts of the mean Hall coefficient for equal paths nearly cancel, so unequal scattering could change even its sign.", "r²SCAN": -4.03, "PBEsol": -4.22, "LAK": -3.83, "HSE06": -3.38, "r²SCAN with spin–orbit coupling": -4.01}, {"member": "CaPd2 (Fd-3m)", "note": "In r²SCAN its bands' parts of the mean Hall coefficient for equal paths nearly cancel, so unequal scattering could change even its sign.", "r²SCAN": -0.385, "PBEsol": 0.351, "LAK": -1.09, "HSE06": -1.79, "r²SCAN with spin–orbit coupling": -0.42}, {"member": "CaPd5 (P6/mmm)", "note": "In HSE06 the program warned of a possible lower state, with a gap or unpaired spins, though true metals can get that warning too. None was searched for. The mean Hall coefficient's sign depends on the scattering: r²SCAN's for equal paths is the opposite of that for equal times, and so may be wrong. In r²SCAN its bands' parts of the mean Hall coefficient for equal paths nearly cancel, so unequal scattering could change even its sign.", "r²SCAN": -0.628, "PBEsol": -0.413, "LAK": -1.01, "HSE06": -1.01, "r²SCAN with spin–orbit coupling": -0.732}], "agreement": {"margin": 0.05, "all methods": {"on_each_member's_sign": {"agree": 4, "disagree": 2}, "on_each_pair's_order": {"agree": 11, "disagree": 4}}, "PBEsol against r²SCAN": {"on_each_member's_sign": {"agree": 4, "disagree": 2}, "on_each_pair's_order": {"agree": 14, "disagree": 0, "too_close_to_tell": 1}, "mean_difference": 0.51, "mean_absolute_difference_as_percent_of_the_mean_size": 34.1, "mean_absolute_difference_in_changes_between_members_as_percent_of_their_mean_size": 46.7}, "LAK against r²SCAN": {"on_each_member's_sign": {"agree": 6, "disagree": 0}, "on_each_pair's_order": {"agree": 11, "disagree": 3, "too_close_to_tell": 1}, "mean_difference": -0.763, "mean_absolute_difference_as_percent_of_the_mean_size": 33.3, "mean_absolute_difference_in_changes_between_members_as_percent_of_their_mean_size": 35.2}, "HSE06 against r²SCAN": {"on_each_member's_sign": {"agree": 6, "disagree": 0}, "on_each_pair's_order": {"agree": 11, "disagree": 3, "too_close_to_tell": 1}, "mean_difference": -0.661, "mean_absolute_difference_as_percent_of_the_mean_size": 36.3, "mean_absolute_difference_in_changes_between_members_as_percent_of_their_mean_size": 44.4}, "r²SCAN with spin–orbit coupling against r²SCAN": {"on_each_member's_sign": {"agree": 6, "disagree": 0}, "on_each_pair's_order": {"agree": 14, "disagree": 0, "too_close_to_tell": 1}, "mean_difference": -0.0883, "mean_absolute_difference_as_percent_of_the_mean_size": 3.8, "mean_absolute_difference_in_changes_between_members_as_percent_of_their_mean_size": 4.6}}}, {"quantity": "the transverse magnetoresistance at 295 K, in 10 T and for a path of 10 nm, in %", "methods_and_checks": ["Plane-wave PAW DFT, on perfect crystals at zero pressure, some of which may really be disordered, or stable only at another pressure or temperature. The main method is r²SCAN. Every method takes the main one's 0 K lattice. The transport is semiclassical, and the scattering isn't calculated: all states are assumed to have equal paths. It's a mean over three axes at right angles, and has no lab check."], "members": [{"member": "Ca3Pd (Pnma)", "note": "In HSE06 the program warned of a possible lower state, with a gap or unpaired spins, though true metals can get that warning too. None was searched for.", "r²SCAN": 5.9, "PBEsol": 5.5, "LAK": 6.2, "HSE06": 6.4, "r²SCAN with spin–orbit coupling": 6.3}, {"member": "Ca5Pd2 (C2/c)", "note": "In HSE06 the program warned of a possible lower state, with a gap or unpaired spins, though true metals can get that warning too. None was searched for.", "r²SCAN": 4.9, "PBEsol": 4.6, "LAK": 5.0, "HSE06": 5.4, "r²SCAN with spin–orbit coupling": 4.6}, {"member": "Ca3Pd2 (R-3)", "note": "In HSE06 the program warned of a possible lower state, with a gap or unpaired spins, though true metals can get that warning too. None was searched for.", "r²SCAN": 3.7, "PBEsol": 3.7, "LAK": 3.7, "HSE06": 3.7, "r²SCAN with spin–orbit coupling": 3.5}, {"member": "CaPd (Pm-3m)", "r²SCAN": 1.1, "PBEsol": 1.1, "LAK": 1.1, "HSE06": 0.94, "r²SCAN with spin–orbit coupling": 1.1}, {"member": "CaPd2 (Fd-3m)", "r²SCAN": 2.4, "PBEsol": 2.3, "LAK": 2.2, "HSE06": 1.3, "r²SCAN with spin–orbit coupling": 2.3}, {"member": "CaPd5 (P6/mmm)", "note": "In HSE06 the program warned of a possible lower state, with a gap or unpaired spins, though true metals can get that warning too. None was searched for.", "r²SCAN": 2.1, "PBEsol": 2.2, "LAK": 2.1, "HSE06": 2.0, "r²SCAN with spin–orbit coupling": 1.9}], "agreement": {"margin": 0.01, "all methods": {"on_each_member's_sign": {"agree": 6, "disagree": 0}, "on_each_pair's_order": {"agree": 14, "disagree": 1}}, "PBEsol against r²SCAN": {"on_each_member's_sign": {"agree": 6, "disagree": 0}, "on_each_pair's_order": {"agree": 15, "disagree": 0}, "mean_difference": -0.117, "mean_absolute_difference_as_percent_of_the_mean_size": 4.5, "mean_absolute_difference_in_changes_between_members_as_percent_of_their_mean_size": 10.4}, "LAK against r²SCAN": {"on_each_member's_sign": {"agree": 6, "disagree": 0}, "on_each_pair's_order": {"agree": 15, "disagree": 0}, "mean_difference": 0.0333, "mean_absolute_difference_as_percent_of_the_mean_size": 3.0, "mean_absolute_difference_in_changes_between_members_as_percent_of_their_mean_size": 8.3}, "HSE06 against r²SCAN": {"on_each_member's_sign": {"agree": 6, "disagree": 0}, "on_each_pair's_order": {"agree": 14, "disagree": 1}, "mean_difference": -0.06, "mean_absolute_difference_as_percent_of_the_mean_size": 11.7, "mean_absolute_difference_in_changes_between_members_as_percent_of_their_mean_size": 29.9}, "r²SCAN with spin–orbit coupling against r²SCAN": {"on_each_member's_sign": {"agree": 6, "disagree": 0}, "on_each_pair's_order": {"agree": 15, "disagree": 0}, "mean_difference": -0.0667, "mean_absolute_difference_as_percent_of_the_mean_size": 6.0, "mean_absolute_difference_in_changes_between_members_as_percent_of_their_mean_size": 12.5}}}]}